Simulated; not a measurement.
{"title": "SiHCl₃(g) → SiCl₃* + H*, at two neighbouring top atoms (bare C and bare C) on otherwise H-covered 4H-SiC(000-1)", "sort": "dissociative adsorption", "process": "epitaxy on 4H-SiC from the vapour, or its doping, pretreatment or contamination", "equation": "SiHCl₃(g) → SiCl₃* + H*", "surface": "H-covered 4H-SiC(000-1): the face that ends in C. Each dangling bond bears H, except at the reacting site. The site is two neighbouring top atoms (C and C), which are bare. What it costs to uncover a site isn't counted. In the equation, * marks a group on the surface.", "molecules": ["trichlorosilane"], "series": [{"series": "dissociative adsorption, as the reaction changes (crystal: 4H-SiC; face: (000-1); cover of the other sites: H; at two neighbouring top atoms (bare C and bare C))", "what_changes": "the reaction", "here": "SiHCl₃(g) → SiCl₃* + H*"}, {"series": "dissociative adsorption, as the face changes (reaction: SiHCl₃(g) → SiCl₃* + H*; crystal: 4H-SiC; cover of the other sites: H)", "what_changes": "the face", "here": "(000-1), at two neighbouring top atoms (bare C and bare C)"}], "method": {"slab": "The slab has 8 atomic layers, and was built at the bulk's r²SCAN+rVV10 lattice constants. Its lowest two layers are held, as is the underside's ending of H. The top's reconstruction and cover were chosen, and weren't tested against others. For this record DFT relaxed all but the 36 held atoms of the slab's 118 (Si₄₈C₄₈H₂₂), in a periodic cell of 10.65 by 10.65 Å at 120° (0.98 nm²) that is 27.5 Å high.", "dft": "Plane-wave PAW DFT in our DFT code, with a cutoff of 510 eV (around which the plane waves fade out), a 2×2 mesh of k-points shifted from Γ by 0.5 and 0.5 of a step, Gaussian smearing of 0.02 eV and a dipole correction. Each gas is one molecule in a box, at the same cutoff. Structures were converged on r²SCAN+rVV10's own forces, to 0.03 eV/Å unless a doubt says otherwise, by our optimiser, in which a learned potential only chooses the next point. Each energy is then a single point with a search for lower electronic states, magnetic ones included. The values in HSE06-D3(BJ), rev-vdW-DF2 and RPBE are such single points on r²SCAN+rVV10's structures, and not those methods' own minima or saddles. RPBE has no dispersion term, so can put a state that dispersion binds, as it does a large adsorbed molecule, far too high.", "search": "Paths were searched with the potential PET-MAD (PET-MAD-S 1.6, learned from r²SCAN without spin), with D3(BJ) added. From 2 choices of reacting atoms it relaxed 96 poses with the bonds half made, tried to climb from 2 of them to saddles, and drove the bonds from 10 other starts, and found 10 paths, repeats included. 2 of the lowest paths were then tried in DFT. The record gives one that runs downhill from the gas if there is one, and otherwise the lowest, preferring those without side reactions. Each saddle has a negative curvature in DFT, and was followed down on both sides. A lower path, or another reaction altogether, may exist. Any barrier between the gas and the path's start wasn't searched for in DFT.", "zero_point_terms": "They are harmonic, from the vibrations of 12 atoms at and around the reacting bonds, with all the others held. Each is for r²SCAN+rVV10's own states, and needn't suit a method whose value is between others.", "warnings": "The optimiser's points go through the program's interface for dynamics, which can warn of a trajectory's energy whenever the search jumps to an unrelated structure. A real change of electronic state at a given structure shows against its single point, and is then listed as a doubt."}, "known_errors": ["This sort of step missed our check against measurements. Against 3 measured activation energies of hydrides' and HCl's sticking on Si(001) and Ge(001), with zero-point terms added and the lowest of our mechanisms for each, r²SCAN+rVV10 was off by 0.33 eV on average (98% of their mean size), and too low in each. On the same structures the error was 0.26 eV (77%) in HSE06-D3(BJ), 0.21 eV (62%) in rev-vdW-DF2, 0.19 eV (57%) in RPBE. An apparent activation energy of sticking is only a rough measure of the saddle's energy from the gas.", "In 94 random steps of this kind, a second search with two to four times the tries found a path more than 0.1 eV lower, or one with no barrier, in 6, where barriers averaged 1.0 eV. Six slower ones hadn't ended, and neither search can find a mechanism that wasn't among its routes.", "On our structures, mostly of non-metals, VASP's single points repeated 133 of r²SCAN+rVV10's barriers to 0.008 eV on average (1% of their mean size), and 159 reaction energies to 0.012 eV (1%). A finer k-mesh moved such values by under 0.01 eV on average (under 1%), and by 0.17 eV at most.", "Energies are electronic ones, extrapolated to no smearing, with no zero-point, thermal or entropy terms and no spin–orbit coupling. They hold for this slab and coverage, and the slab's size wasn't varied for this case."], "doubts": ["Some of these results are doubtful; see the notes after them."], "reacting_bonds": {"site_and_mechanism": "SiCl₃ goes to a surface C atom and H to the other", "bonds_to_form": ["Si119–C6", "H123–C1"], "bonds_to_break": ["Si119–H123"]}, "outcome": "Two saddles were found on the path.", "values": [{"quantity": "barrier", "definition": "The energy of saddle 1 less that of the path's start. It's the path's largest rise from a minimum to a later saddle.", "eV": {"r²SCAN+rVV10": 0.09, "HSE06-D3(BJ)": 0.05, "rev-vdW-DF2": 0.01, "RPBE": 0.04}, "agreement": "The slab's 3 methods with dispersion span 0.08 eV.", "zero_point_term_to_add_eV": {"r²SCAN+rVV10": -0.08}}, {"quantity": "saddle's energy from the gas", "definition": "The energy of saddle 1 less that of the reactants apart. It's negative where the saddle lies below the gas's level.", "eV": {"r²SCAN+rVV10": -0.31, "HSE06-D3(BJ)": -0.55, "rev-vdW-DF2": -0.4, "RPBE": 0.22}, "agreement": "The slab's 3 methods with dispersion agree on the sign, and span 0.24 eV, or 77% of r²SCAN+rVV10's value. RPBE, without dispersion, has the opposite sign to r²SCAN+rVV10.", "zero_point_term_to_add_eV": {"r²SCAN+rVV10": -0.07}}, {"quantity": "reverse barrier", "definition": "The energy of saddle 1 less that of the path's end. It's the largest such rise on the way back from the path's end.", "eV": {"r²SCAN+rVV10": 4.02, "HSE06-D3(BJ)": 4.31, "rev-vdW-DF2": 4.01, "RPBE": 3.44}, "agreement": "The slab's 3 methods with dispersion span 0.30 eV, or 7% of r²SCAN+rVV10's value.", "zero_point_term_to_add_eV": {"r²SCAN+rVV10": -0.18}}, {"quantity": "largest rise", "definition": "Each method's own largest rise from one state to a later one, between the reactants and the products, among the states that it calculated. In r²SCAN+rVV10 it's from the path's start to saddle 1.", "eV": {"r²SCAN+rVV10": 0.09, "HSE06-D3(BJ)": 0.05, "rev-vdW-DF2": 0.01, "RPBE": 0.22}, "agreement": "The slab's 3 methods with dispersion span 0.08 eV.", "zero_point_term_to_add_eV": {"r²SCAN+rVV10": -0.08}}, {"quantity": "adsorption energy", "definition": "The energy of the path's start less that of the reactants apart. It's negative where the gas binds, before it reacts. Only places near the reacting sites were searched.", "eV": {"r²SCAN+rVV10": -0.4, "HSE06-D3(BJ)": -0.6, "rev-vdW-DF2": -0.41, "RPBE": 0.17}, "agreement": "The slab's 3 methods with dispersion agree on the sign, and span 0.20 eV, or 50% of r²SCAN+rVV10's value. RPBE, without dispersion, has the opposite sign to r²SCAN+rVV10.", "zero_point_term_to_add_eV": {"r²SCAN+rVV10": 0.01}}, {"quantity": "reaction energy", "definition": "The energy of the path's end less that of the reactants apart. It's negative where the step releases energy. The product is the minimum in which this path ends, and may not be the lowest.", "eV": {"r²SCAN+rVV10": -4.33, "HSE06-D3(BJ)": -4.86, "rev-vdW-DF2": -4.41, "RPBE": -3.22}, "agreement": "The slab's 3 methods with dispersion agree on the sign, and span 0.53 eV, or 12% of r²SCAN+rVV10's value. RPBE, without dispersion, has the same sign as r²SCAN+rVV10.", "zero_point_term_to_add_eV": {"r²SCAN+rVV10": 0.11}}], "rate_constants": {"about": "log₁₀ of rates in s⁻¹ over one saddle at one site, by harmonic transition-state theory. Each takes its method's energies, and r²SCAN+rVV10's quantum vibrations of the atoms that the zero-point terms cover, with those under 50 cm⁻¹ raised to that. The spread is that of the methods with dispersion. It isn't the whole error, since tunnelling, other paths, anharmonic motion and the other atoms' entropy are left out. None is given where a barrier is too low for the theory, or from a molecule that the method binds by under 3kT. They haven't been checked against measurements, and aren't rates of growth or etching.", "tables": [{"of": "From the gas over saddle 1. It's for a free site and an ideal gas at 1 Torr, and holds while adsorbed molecules mostly desorb again. None is given where they would mostly fill the site.", "rates": [{"celsius": 1100, "log10_per_second": {"r²SCAN+rVV10": 3.4, "HSE06-D3(BJ)": 4.3, "rev-vdW-DF2": 3.7, "RPBE": 1.5}, "spread_in_decades": 0.9}, {"celsius": 1350, "log10_per_second": {"r²SCAN+rVV10": 3.4, "HSE06-D3(BJ)": 4.1, "rev-vdW-DF2": 3.6, "RPBE": 1.7}, "spread_in_decades": 0.7}, {"celsius": 1600, "log10_per_second": {"r²SCAN+rVV10": 3.4, "HSE06-D3(BJ)": 4.0, "rev-vdW-DF2": 3.6, "RPBE": 1.9}, "spread_in_decades": 0.6}]}, {"of": "Backwards from the path's end over saddle 1.", "rates": [{"celsius": 1100, "log10_per_second": {"r²SCAN+rVV10": 0.6, "HSE06-D3(BJ)": -0.4, "rev-vdW-DF2": 0.7, "RPBE": 2.8}, "spread_in_decades": 1.1}, {"celsius": 1350, "log10_per_second": {"r²SCAN+rVV10": 2.9, "HSE06-D3(BJ)": 2.0, "rev-vdW-DF2": 2.9, "RPBE": 4.7}, "spread_in_decades": 0.9}, {"celsius": 1600, "log10_per_second": {"r²SCAN+rVV10": 4.5, "HSE06-D3(BJ)": 3.8, "rev-vdW-DF2": 4.5, "RPBE": 6.1}, "spread_in_decades": 0.7}]}]}, "notes": ["In the potential, 5 of the 10 paths that were found reached the product with no saddle.", "rev-vdW-DF2's values are less sure, since the program warned of saddle 1 (changed order).", "RPBE's values are less sure, since the program warned of saddle 1 (changed order)."], "states": {"about": "All of these are r²SCAN+rVV10's, unless a key names another method. An atom's number is its place in the cell, and a bonded neighbour is any atom within about 1.3 times the sum of the covalent radii, which at a saddle can be a mere contact. Energies count from the surface before the step, with any arriving gas far away. An imaginary wavenumber is from DFT's curvature along a direction that the optimiser's model gave, so its size is a lower limit. Stiff vibrations are the harmonic ones above 1300 cm⁻¹, of the atoms around the reacting bonds alone. Atoms' moments are Hirshfeld's. A slab's gap and edges are those of the whole thin slab at its k-points, surface states and underside included, so they aren't the material's own. Those points omit Γ, so they can overstate even the slab's gap, and serve only to compare states. Where a molecule has no bound empty level, its LUMO is a state of its box. The dipole is the whole cell's, and is positive where its positive end is on top.", "in_order": [{"state": "the surface before the step", "is": "a minimum", "bonded_neighbours_Å": {"C1": "Si16 1.84, Si23 1.84, Si13 1.84", "C6": "Si16 1.84, Si20 1.84, Si17 1.84"}, "bader_charges_e": {"C1": -2.32, "C6": -2.32}, "moments_muB": {"cell": 2.0, "C1": 0.59, "C6": 0.59, "Si16": 0.11}, "gap_eV": {"r²SCAN+rVV10": 1.25, "HSE06-D3(BJ)": 1.88}, "band_edges_from_the_vacuum_eV": {"r²SCAN+rVV10": {"highest_filled": -4.38, "lowest_empty": -3.13}, "HSE06-D3(BJ)": {"highest_filled": -4.73, "lowest_empty": -2.85}}, "dipole_e_Å": 1.0}, {"state": "the arriving gas", "is": "a molecule of SiHCl₃", "lengths_Å": {"Si119–H123": 1.47}, "stiff_vibrations_per_cm": [2303], "bonded_neighbours_Å": {"Si119": "H123 1.47, Cl122 2.03, Cl120 2.03, Cl121 2.03", "H123": "Si119 1.47"}, "bader_charges_e": {"Si119": 2.97, "H123": -0.66}, "homo_lumo_gap_eV": {"r²SCAN+rVV10": 7.45, "HSE06-D3(BJ)": 8.21}}, {"state": "the path's start", "is": "a minimum", "energy_eV": -0.4, "lengths_Å": {"Si119–C6": 3.68, "H123–C1": 2.58, "Si119–H123": 1.47}, "stiff_vibrations_per_cm": [2266], "bonded_neighbours_Å": {"C1": "Si16 1.84, Si23 1.84, Si13 1.84", "C6": "Si16 1.84, Si20 1.84, Si17 1.84", "Si119": "H123 1.47, Cl122 2.03, Cl121 2.04, Cl120 2.04", "H123": "Si119 1.47"}, "bader_charges_e": {"C1": -2.31, "C6": -2.31, "Si119": 2.95, "H123": -0.65, "sum over the atoms from the gas": -0.02}, "moments_muB": {"cell": 2.0, "C6": 0.58, "C1": 0.57}, "gap_eV": {"r²SCAN+rVV10": 1.22, "HSE06-D3(BJ)": 1.87}, "dipole_e_Å": 0.81}, {"state": "saddle 1", "is": "a saddle", "energy_eV": -0.31, "lengths_Å": {"Si119–C6": 4.4, "H123–C1": 1.67, "Si119–H123": 1.56}, "angles_deg": {"H123–Si119–C6": 46, "Si119–H123–C1": 178}, "imaginary_wavenumber_per_cm": 219, "bonded_neighbours_Å": {"C1": "Si16 1.85, Si23 1.85, Si13 1.85", "C6": "Si16 1.84, Si17 1.84, Si20 1.84", "Si119": "H123 1.56, Cl121 2.04, Cl120 2.05, Cl122 2.05", "H123": "Si119 1.56"}, "bader_charges_e": {"C1": -2.29, "C6": -2.31, "Si119": 2.78, "H123": -0.49, "sum over the atoms from the gas": -0.03}, "moments_muB": {"cell": 2.0, "C6": 0.59, "C1": 0.45, "Si119": 0.14}, "gap_eV": {"r²SCAN+rVV10": 1.26, "HSE06-D3(BJ)": 1.82}, "dipole_e_Å": 0.74}, {"state": "intermediate 1", "is": "a minimum", "energy_eV": -0.8, "lengths_Å": {"Si119–C6": 4.71, "H123–C1": 1.1, "Si119–H123": 2.74}, "stiff_vibrations_per_cm": [2976], "bonded_neighbours_Å": {"C1": "H123 1.10, Si16 1.87, Si23 1.87, Si13 1.87", "C6": "Si17 1.84, Si16 1.84, Si20 1.84", "Si119": "Cl121 2.05, Cl120 2.05, Cl122 2.05", "H123": "C1 1.10"}, "bader_charges_e": {"C1": -2.19, "C6": -2.31, "Si119": 2.24, "H123": -0.01, "sum over the atoms from the gas": -0.03}, "moments_muB": {"cell": 0.0, "C6": 0.59, "Si119": -0.55, "Cl120": -0.11, "Cl122": -0.11}, "gap_eV": {"r²SCAN+rVV10": 0.84, "HSE06-D3(BJ)": 1.21}, "dipole_e_Å": 0.84}, {"state": "saddle 2", "is": "a saddle", "energy_eV": -0.79, "lengths_Å": {"Si119–C6": 4.25, "H123–C1": 1.1, "Si119–H123": 2.7}, "angles_deg": {"H123–Si119–C6": 52, "Si119–H123–C1": 143}, "imaginary_wavenumber_per_cm": 23, "stiff_vibrations_per_cm": [2962], "bonded_neighbours_Å": {"C1": "H123 1.10, Si16 1.87, Si23 1.87, Si13 1.87", "C6": "Si16 1.84, Si17 1.84, Si20 1.84", "Si119": "Cl121 2.05, Cl120 2.05, Cl122 2.05", "H123": "C1 1.10"}, "bader_charges_e": {"C1": -2.19, "C6": -2.31, "Si119": 2.24, "H123": -0.01, "sum over the atoms from the gas": -0.03}, "moments_muB": {"cell": 0.0, "C6": -0.58, "Si119": 0.55, "Cl120": 0.11, "Cl122": 0.11}, "gap_eV": {"r²SCAN+rVV10": 0.82, "HSE06-D3(BJ)": 1.19}, "dipole_e_Å": 0.84}, {"state": "the path's end", "is": "a minimum", "energy_eV": -4.33, "lengths_Å": {"Si119–C6": 1.85, "H123–C1": 1.1, "Si119–H123": 3.27}, "stiff_vibrations_per_cm": [3039], "bonded_neighbours_Å": {"C1": "H123 1.10, Si16 1.87, Si13 1.87, Si23 1.87", "C6": "Si119 1.85, Si16 1.93, Si17 1.93, Si20 1.93", "Si119": "C6 1.85, Cl120 2.07, Cl121 2.07, Cl122 2.07", "H123": "C1 1.10"}, "bader_charges_e": {"C1": -2.22, "C6": -2.83, "Si119": 2.93, "H123": 0.03, "sum over the atoms from the gas": 0.63}, "gap_eV": {"r²SCAN+rVV10": 3.22, "HSE06-D3(BJ)": 3.8}, "dipole_e_Å": 0.63}]}, "structures": {"about": "Positions in Å of the reacting groups and the atoms that hold them, with the vacuum along +z. The slab is periodic in its plane, so two bonded atoms may be printed a cell apart. The minima and saddles are r²SCAN+rVV10's.", "the path's start": "C1 3.55 0.00 15.49; C6 3.55 3.08 15.49; Si13 1.76 0.00 15.05; Si16 4.45 1.54 15.05; Si17 1.76 3.07 15.06; Si20 4.45 4.63 15.06; Si23 4.45 -1.55 15.05; Si119 3.43 1.97 19.01; Cl120 1.77 3.15 19.14; Cl121 5.08 3.16 19.05; Cl122 3.47 0.72 20.61; H123 3.40 1.18 17.77", "saddle 1": "C1 3.55 0.00 15.51; C6 3.55 3.08 15.49; Si13 1.76 0.00 15.04; Si16 4.45 1.54 15.05; Si17 1.76 3.07 15.05; Si20 4.45 4.63 15.06; Si23 4.45 -1.55 15.05; Si119 3.53 0.10 18.73; Cl120 1.62 -0.05 19.45; Cl121 4.33 1.88 19.33; Cl122 4.65 -1.43 19.52; H123 3.54 0.02 17.18", "saddle 2": "C1 3.55 -0.01 15.63; C6 3.55 3.07 15.49; Si13 1.78 0.00 15.05; Si16 4.45 1.53 15.05; Si17 1.76 3.08 15.05; Si20 4.44 4.62 15.05; Si23 4.44 -1.54 15.04; Si119 2.29 0.91 18.91; Cl120 0.42 1.03 19.75; Cl121 3.29 2.67 19.24; Cl122 3.33 -0.63 19.79; H123 3.57 -0.03 16.74", "the path's end": "C1 3.54 -0.01 15.63; C6 3.55 3.07 15.81; Si13 1.77 -0.01 15.03; Si16 4.45 1.53 15.09; Si17 1.76 3.07 15.09; Si20 4.45 4.62 15.09; Si23 4.44 -1.54 15.03; Si119 3.55 3.08 17.66; Cl120 1.70 3.07 18.59; Cl121 4.47 4.68 18.59; Cl122 4.48 1.48 18.59; H123 3.52 -0.06 16.73"}, "notes_on_the_results": {"doubts": ["One of the potential's lowest adsorbed complexes reacted as DFT relaxed it, by this step or another, so there may be a way with no barrier, or a deeper well before the saddle.", "The total spin changes between saddle 1 and intermediate 1. The crossing between the spin states wasn't calculated, and may lie higher or slow the step."]}, "run_times": ["relaxations with the learned potential PET-MAD and D3(BJ) (118 atoms): 44 s on 8 vCPUs (AMD EPYC).", "r²SCAN+rVV10 relaxation in our DFT code, with the learned potential PET-MAD choosing the steps, 7 runs (118 to 123 atoms): 51 to 405 s each on 16 vCPUs (AMD EPYC, Intel Xeon).", "r²SCAN+rVV10 single point in our DFT code, with a search for lower electronic states, 12 runs (118 to 123 atoms): 113 to 465 s each on 16 vCPUs (AMD EPYC, Intel Xeon, Intel Xeon 6975P-C).", "search for the step's paths with the learned potential PET-MAD and D3(BJ) (123 atoms): 642 s on 16 vCPUs (Intel Xeon).", "r²SCAN+rVV10 relaxation of a molecule in our DFT code, with the learned potential PET-MAD choosing the steps (5 atoms): 15 s on 8 vCPUs (AMD EPYC).", "r²SCAN+rVV10 single point of a molecule in our DFT code, with a search for lower electronic states (5 atoms): 18 s on 8 vCPUs (AMD EPYC).", "r²SCAN+rVV10 search for saddles and their ends in our DFT code, with the learned potential PET-MAD choosing the steps (123 atoms): 5,976 s on 16 vCPUs (AMD EPYC).", "rev-vdW-DF2 single point of a molecule in our DFT code, with a search for lower electronic states (5 atoms): 12 s on 8 vCPUs (AMD EPYC).", "RPBE single point of a molecule in our DFT code, with a search for lower electronic states (5 atoms): 7 s on 8 vCPUs (AMD EPYC).", "HSE06-D3(BJ) single point of a molecule in our DFT code, with a search for lower electronic states (5 atoms): 16 s on 8 vCPUs (AMD EPYC).", "rev-vdW-DF2 single point in our DFT code, with a search for lower electronic states (118 atoms): 95 s on 16 vCPUs (AMD EPYC).", "RPBE single point in our DFT code, with a search for lower electronic states (118 atoms): 70 s on 16 vCPUs (AMD EPYC).", "HSE06-D3(BJ) single point in our DFT code, with a search for lower electronic states (118 atoms): 18 s on one H100.", "rev-vdW-DF2 single points on 5 structures in our DFT code, with a search for lower electronic states (123 atoms): 1,418 s on 16 vCPUs (Intel Xeon).", "RPBE single points on 5 structures in our DFT code, with a search for lower electronic states (123 atoms): 771 s on 16 vCPUs (AMD EPYC 9755).", "HSE06-D3(BJ) single points on 5 structures in our DFT code, with a search for lower electronic states (123 atoms): 2,138 s on 16 vCPUs (AMD EPYC).", "r²SCAN+rVV10 force constants by finite differences in our DFT code, 6 runs (118 to 123 atoms): 534 to 4,012 s each on 16 vCPUs (AMD EPYC, AMD EPYC 9755).", "r²SCAN+rVV10 force constants by finite differences in our DFT code (5 atoms): 65 s on 8 vCPUs (AMD EPYC)."]}